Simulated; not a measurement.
{"formula": "MgTe", "space_group": "F-43m", "property": "effective masses", "method": {"name": "r²SCAN+rVV10 without spin–orbit coupling or phonons, as the bare bands' conductivity masses, averaged over each edge's carriers at 300 K", "program": "The DFT code and BoltzTraP2 26.3.1", "known_error": "In our tests against HSE06 with spin–orbit coupling, r²SCAN's mean masses were 8% off for the electrons of 12 semiconductors and 13% off for the holes of nine, which were mostly too light."}, "notes": ["The distance to the next band is the least at one k-point, among the states within 0.1 eV of the edge.", "Spin–orbit coupling on its heavy atoms can change the masses markedly.", "Spin–orbit coupling splits a degenerate valence top, and in our tests on nine cubic crystals made the holes' density-of-states mass 1.8 times lighter.", "The remaining notes are on the crystal's structure and ground state.", "The gap in r²SCAN+rVV10 is typically 20 to 30% too narrow, by our tests.", "With spin–orbit coupling a gap in r²SCAN+rVV10 is usually too narrow, so it needn't be nearer the real one than the gap without."], "structure": {"cell": {"a": 6.441}, "sites": [["Mg", "4a", 0, 0, 0], ["Te", "4c", 0.25, 0.25, 0.25]], "relaxed_in": "r²SCAN+rVV10", "starting_structure": "a calculated one from the Open Quantum Materials Database"}, "values": {"electron_mass_mₑ": 0.29, "electron_density_of_states_mass_mₑ": 0.4, "effective_density_of_conduction_states_at_300_K_per_cm3": 6.3e+18, "conduction_bottom_at": "Γ", "distance_to_the_next_conduction_band_eV": 0.85, "hole_mass_mₑ": 0.96, "hole_density_of_states_mass_mₑ": 3.5, "effective_density_of_valence_states_at_300_K_per_cm3": 1.6e+20, "valence_top_at": "Γ", "distance_to_the_next_valence_band_eV": 0.0}, "ground_state": {"method": "r²SCAN+rVV10", "program": "dft", "energy_above_hull_meV_per_atom": 0, "magnetic_order": "none"}, "notes_on_the_results": {"notes": ["Three bands meet at the valence top."]}, "run_times": {"this_property": ["r²SCAN+rVV10 single point with band energies, 6 runs (2 atoms, 5×5×5 k-mesh): from 3 s (bands at 35 k-points) to 10 s (bands at 320 k-points) on 4 vCPUs, summing to 41 s.", "BoltzTraP2, band interpolation and Boltzmann transport (2 atoms, 4 bands, 521 irreducible k-points): 26 s on 4 vCPUs (AMD EPYC).", "Together these used 4.5 vCPU-minutes."]}}